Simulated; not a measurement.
{"formula": "C8H6N3NaO2", "space_group": "C2/c", "property": "orbital make-up of the electronic states", "method": {"name": "r²SCAN+rVV10, with Löwdin's projections of the states", "program": "our DFT code", "known_error": "In our tests on 61 crystals, our DFT code and VASP agreed within 0.05 eV on a centre and 1 point on a share nine times in ten, but another choice of orbitals often changes a share by 10 to 60% of itself, and typically moves a centre by 0.1 eV, or by 0.3 for an early metal's d and 0.7 for a metal's p."}, "notes": ["Our DFT code projects the states on free atoms' orbitals, made orthogonal by Löwdin's method, and our own script averages over energy, so counts and shares are approximate.", "A shell's centre is the mean energy of the middle 80% of its filled states, over all its element's atoms, and its marks are the means around their 10% and 90% points. Its count includes its share of the bonds, so a formally empty shell has one too.", "What a shell has below the lowest energy that is counted, as in the 2s bands of N, O and F, is left out, so its count can be short.", "Energies are from the valence-band top, and states are counted down to −12 eV. A shell may have gaps between its marks, so its centre is a mean and needn't be a level. Weight in a distant band can pull a mark far out, and the centre too.", "The shares of the highest filled and the lowest empty state are means over any states that are degenerate with them. Those within 0.3 eV can differ, since a flatter band nearby can outweigh that state.", "The rest of the states lies in shells that aren't named, such as most elements' outer s, or in no orbital, as between the atoms. Most metals' empty p shells aren't projected on, so their neighbours' counts and shares take in part of that weight.", "The remaining notes are on the crystal's structure and ground state.", "The gap in r²SCAN+rVV10 is typically 20 to 30% too narrow, by our tests."], "structure": {"cell": {"a": 11.94, "b": 4.624, "c": 28.603, "beta": 94.21}, "sites": [["Na", "8f", 0.1111, 0.2347, 0.0197], ["C", "8f", 0.0481, 0.0196, 0.185], ["C", "8f", 0.0941, 0.1491, 0.6506], ["C", "8f", 0.1198, 0.2062, 0.2103], ["C", "8f", 0.1552, 0.3036, 0.4559], ["C", "8f", 0.174, 0.1152, 0.4132], ["C", "8f", 0.2089, 0.127, 0.6433], ["C", "8f", 0.2178, 0.4412, 0.8311], ["C", "8f", 0.235, 0.2253, 0.2023], ["O", "8f", 0.0762, 0.2235, 0.4794], ["O", "8f", 0.2161, 0.4792, 0.964], ["N", "8f", 0.0472, 0.3512, 0.6199], ["N", "8f", 0.1262, 0.4508, 0.5953], ["N", "8f", 0.2243, 0.3204, 0.6089], ["H", "8f", 0.0401, -0.0065, 0.8085], ["H", "8f", 0.0881, 0.3444, 0.2369], ["H", "8f", 0.1028, 0.1517, 0.3877], ["H", "8f", 0.1298, 0.4271, 0.8381], ["H", "8f", 0.175, 0.1124, 0.9231], ["H", "8f", 0.2131, 0.1253, 0.7764]], "relaxed_in": "r²SCAN+rVV10", "starting_structure": "a measured one from the Crystallography Open Database"}, "values": {"filled_shells": {"C 2p": {"electrons_per_atom": 2.7, "centre_eV": -5.07, "lower_mark_eV": -9.6, "upper_mark_eV": -1.0}, "O 2p": {"electrons_per_atom": 4.8, "centre_eV": -2.55, "lower_mark_eV": -6.3, "upper_mark_eV": -0.3}, "N 2p": {"electrons_per_atom": 3.1, "centre_eV": -4.43, "lower_mark_eV": -9.8, "upper_mark_eV": -0.9}, "H 1s": {"electrons_per_atom": 0.7, "centre_eV": -5.77, "lower_mark_eV": -9.6, "upper_mark_eV": -3.4}}, "shares_within_0.3_eV_of_the_valence_band_top_percent": {"O 2p": 40, "C 2p": 33, "N 2p": 23, "H 1s": 1, "the rest": 3}, "shares_within_0.3_eV_of_the_conduction_band_bottom_percent": {"C 2p": 56, "N 2p": 39, "H 1s": 1, "the rest": 4}, "shares_of_the_highest_filled_state_percent": {"O 2p": 36, "C 2p": 34, "N 2p": 26, "H 1s": 1, "the rest": 3}, "shares_of_the_lowest_empty_state_percent": {"C 2p": 56, "N 2p": 37, "H 1s": 1, "the rest": 6}}, "ground_state": {"method": "r²SCAN+rVV10", "program": "our DFT code", "energy_above_hull_meV_per_atom": 226, "magnetic_order": "none"}, "notes_on_the_results": {"notes": ["The remaining notes are on the crystal's structure and ground state.", "Its volume ends 6% smaller than in the measured structure from which it began. The calculation leaves out thermal and zero-point expansion."]}, "run_times": {"this_property": ["Our DFT code, r²SCAN+rVV10 single point with density of states (80 atoms, 108 k-points, 507-point k-mesh for the density of states): 5.9 min on 16 vCPUs (AMD EPYC)."]}}